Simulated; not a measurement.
{"formula": "In4Sn3O12", "space_group": "P1", "property": "point defect", "of": {"defect": "F on O's site", "site": ["O", "1a", 0.0781, 0.5859, 0.9063]}, "method": {"name": "r²SCAN supercell at one k-point, searched from several starting structures in PBEsol, corrected for its size, and set against HSE06's band edges", "program": "VASP 6.6.1, with our DFT code for the band edges and the permittivity, and pydefect 0.10.1 for the correction", "known_error": "Twenty donors' levels were 0.15 eV from measured ones on average, but the seven deeper than 0.1 eV were 0.4 off and the worst 1.4; formation energies were 0.5 eV off for Schottky and Frenkel pairs, nearly all in halides, and a like calculation of neutral oxygen vacancies was 0.8 eV off."}, "notes": ["F₂ and O₂ are taken as no richer than at 1000 K and 1 bar, and all else is at 0 K.", "The remaining notes are on the crystal's structure and ground state.", "The gap of an oxide of Zn, Cd, In or tetravalent Sn in r²SCAN is often half the real one."], "caution": "Some of these results are doubtful; see the notes after them.", "values": {"host_band_gap_eV": 2.75, "stable_charges": [1, 0], "further_charges_may_be_stable": true, "transition_levels": [{"charges": "+1/0", "above_valence_band_eV": 2.74, "below_conduction_band_eV": 0.01, "kind": "shallow donor"}], "formation_energy_with_fermi_level_at_valence_band_top_eV": {"+1": -3.0, "0": -0.27}, "formation_energy_with_fermi_level_in_mid_gap_eV": -1.63, "growth_for_these_energies": {"favours_the_defect": "most", "chemical_potentials_from_elements_at_0_K_eV": {"F": -3.69, "O": -2.8}, "in_equilibrium_with": ["the phases into which the crystal would decompose, in its place", "elemental Sn", "solid SnO₂ from the Materials Project", "solid InOF from the Materials Project"]}}, "structure": {"cell": {"a": 6.184, "b": 6.242, "c": 6.273, "alpha": 99.47, "beta": 99.46, "gamma": 99.46}, "sites": [["In", "1a", 0, 0, 0], ["In", "1a", 0.0924, 0.5525, 0.2547], ["In", "1a", 0.5343, 0.2897, 0.18], ["In", "1a", 0.7058, 0.8153, 0.4666], ["Sn", "1a", 0.2558, 0.0831, 0.5444], ["Sn", "1a", 0.3968, 0.6902, 0.8627], ["Sn", "1a", 0.7922, 0.3746, 0.7243], ["O", "1a", 0.0781, 0.5859, 0.9063], ["O", "1a", 0.2159, 0.2647, 0.294], ["O", "1a", 0.3022, 0.7595, 0.5544], ["O", "1a", 0.3403, 0.0032, 0.9568], ["O", "1a", 0.4521, 0.373, 0.7511], ["O", "1a", 0.478, 0.6252, 0.1739], ["O", "1a", 0.574, 0.105, 0.4609], ["O", "1a", 0.7147, 0.7684, 0.8058], ["O", "1a", 0.8106, 0.2736, 0.0248], ["O", "1a", 0.8144, 0.4975, 0.4479], ["O", "1a", 0.9856, 0.1179, 0.6822], ["O", "1a", 0.9841, 0.8667, 0.2874]], "relaxed_in": "r²SCAN", "starting_structure": "a calculated one from the Materials Project"}, "ground_state": {"method": "r²SCAN", "program": "our DFT code", "energy_above_hull_meV_per_atom": 40, "magnetic_order": "none"}, "notes_on_the_results": {"notes": ["Its formation energy is below zero at every Fermi level, so either the crystal takes up this defect in bulk, or a competing phase that would limit it isn't listed.", "Charges from +1 to −1 were calculated, in a supercell of 76 atoms whose images lie 9.5 Å apart. There, at one mean-value k-point, away from Γ, VASP relaxed ten defect structures with PBEsol, and then, with r²SCAN, the best at each charge that the defect held. A relaxation stops, often at its first step in the second functional, once it is predicted to gain under 4 meV more in the first or 8 meV in the second, and that gain is counted. One that runs out of steps may have up to 50 meV left. The size correction (after Kumagai and Oba) uses a static permittivity of 15.9 to 19.7 by axis. Of three sites it is on the one that is lowest at a charge of +1, by 0.01 and 0.06 eV in PBEsol. Its other charges were started only there, and on another site its levels may differ. Of the twelve sites that O has, only three were calculated.", "Aligned by the mean electrostatic potential, HSE06's valence-band top lies 0.78 eV below r²SCAN's, and its conduction-band bottom 0.17 eV above r²SCAN's, whose gap is 1.80 eV with the supercell's settings. These values leave out spin–orbit coupling, which hardly changes the ground state's gap. Unless it is said below, a deep level stays put while those edges move, so its depth changes by that edge's shift.", "The level (+1/0) is shallow: no deeper state of its electron was found by a search that began in PBEsol, and a hydrogen-like model with a calculated band mass of 0.2 free-electron masses binds it by under 0.01 eV.", "At a charge of +1, it has 2 Sn at 2.12 to 2.16 Å, 1 In at 2.43 Å and 1 O at 2.56 Å, where O had 2 Sn at 2.05 Å, 1 In at 2.22 Å and 1 O at 2.63 Å.", "These energies put the crystal 40 meV per atom above its competing phases of other formulas, so it is taken as level with them, which narrows the chemical potentials' range or fixes them.", "At a charge of −1 the extra electrons spread widely from each of the search's usual starting structures that settled in PBEsol, whose conduction band lies too low. So four distorted starting structures were relaxed again at a k-point where that band lies 0.91 eV higher. None gave a settled structure with those electrons localised in the gap. A DX centre isn't ruled out.", "Only the nearest neighbours are listed, so longer bonds may be left out. HSE06 often makes so wide a gap too narrow, by a few tenths of an eV or, in the widest, by over 2 eV, so levels may lie further from one edge or both than is given, and one just inside the true gap may be missed. The edges' error also passes into the formation energies of charged states, and of those with a shallow or localised carrier.", "Another form of this crystal is 1 meV per atom lower, so this one may be unstable to a distortion that this supercell can't hold."]}, "run_times": {"this_property": ["Our DFT code, r²SCAN single point (19 atoms, 48 k-points): 17 s on 4 vCPUs (AMD EPYC).", "Our DFT code, HSE06 single point with band energies (19 atoms, 48 k-points, bands at 1 k-point): 2.6 min on 16 vCPUs (AMD EPYC).", "Our DFT code, r²SCAN single point with band energies (19 atoms, 100 k-points, bands at 4 k-points): 13 s on 16 vCPUs (AMD EPYC).", "Our DFT code, r²SCAN DFPT Γ-point phonons, permittivity and Born charges with their ground state (19 atoms, 75 k-points, further k-points of its own for the field's response): 5.1 min on 16 vCPUs (AMD EPYC).", "pydefect, finite-size charge corrections, 10 runs: 2 to 3 s each on 4 vCPUs (AMD EPYC), summing to 21 s.", "Its runs, timed or not, include those on the perfect crystal, and any on an element, but not those behind its hull of competing phases."]}}